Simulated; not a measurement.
{"formula": "C10H12N2O6SZn", "space_group": "C2/c", "property": "effective masses", "method": {"name": "r²SCAN+rVV10 without spin–orbit coupling or phonons, as the bare bands' conductivity masses, averaged over each edge's carriers at 300 K", "program": "The DFT code and BoltzTraP2 26.3.1"}, "notes": ["A carrier's mass is the harmonic mean over directions.", "The distance to the next band is the least at one k-point, among the states within 0.1 eV of the edge.", "A density-of-states mass gives the effective density of states at 300 K, and can lie under the conductivity mass where a band isn't parabolic.", "Values are capped at 50 mₑ. A heavier mass is only rough, and the interpolation's noise can make it far too light.", "Coordinates of k are in the reciprocal axes of the conventional cell.", "The remaining notes are on the crystal's structure and ground state.", "The gap in r²SCAN+rVV10 is typically 20 to 30% too narrow, by our tests."], "caution": "Some of these results are doubtful; see the notes after them.", "structure": {"cell": {"a": 15.142, "b": 12.583, "c": 6.641, "beta": 104.01}, "sites": [["N", "8f", 0.0896, 0.1452, 0.2775], ["H", "8f", 0.069, 0.1212, 0.7697], ["H", "8f", 0.0979, 0.3963, 0.1046], ["H", "8f", 0.0896, 0.4552, 0.3042], ["H", "8f", 0.2069, 0.2322, 0.3148], ["H", "8f", 0.1922, 0.4264, 0.6557], ["H", "8f", 0.2362, 0.1071, 0.8256], ["Zn", "4e", 0, 0.2738, 0.25], ["C", "8f", 0.05, 0.0491, 0.2657], ["C", "8f", 0.1013, 0.044, 0.7824], ["C", "8f", 0.1797, 0.1522, 0.3064], ["C", "8f", 0.1948, 0.0361, 0.8126], ["C", "8f", 0.2353, 0.0636, 0.3246], ["O", "8f", 0.0266, 0.2772, 0.5922], ["O", "8f", 0.078, 0.4134, 0.8539], ["O", "8f", 0.1009, 0.3841, 0.2538], ["S", "4e", 0, 0.6554, 0.25]], "relaxed_in": "r²SCAN+rVV10", "starting_structure": "a measured one from the Crystallography Open Database"}, "values": {"electron_mass_mₑ": 31, "electron_masses_by_direction_mₑ": {"along c": 14, "normal to the bc plane": "over 50", "along b": "over 50"}, "electron_density_of_states_mass_mₑ": 16, "effective_density_of_conduction_states_at_300_K_per_cm3": 1.6e+21, "conduction_bottom_at": "near k = (1.01, 0.01, −0.23)", "distance_to_the_next_conduction_band_eV": 0.0, "hole_mass_mₑ": 7.0, "hole_masses_by_direction_mₑ": {"along c": 2.8, "normal to the bc plane": 24, "along b": 28}, "hole_density_of_states_mass_mₑ": 6.6, "effective_density_of_valence_states_at_300_K_per_cm3": 4.3e+20, "valence_top_at": "zone-boundary point k = (1, 0, 0)", "distance_to_the_next_valence_band_eV": 0.03}, "ground_state": {"method": "r²SCAN+rVV10", "program": "dft", "energy_above_hull_meV_per_atom": 180, "magnetic_order": "none"}, "notes_on_the_results": {"notes": ["Electrons, whose edge lies at a point near k = (1.01, 0.01, −0.23): 13.8 mₑ along c, 68 normal to the bc plane and 98 along b, with a harmonic mean of 30.8. Their density-of-states mass, with all bands and valleys, is 15.8 mₑ. At the edge's own wavevector, the next band lies 0.13 eV higher. Among the states within 0.1 eV of the edge, that vertical distance falls to zero."], "on_the_method": {"known_error": "We have no test on bands as narrow as its electrons' and holes', whose masses depend strongly on the functional, and whose real carriers often hop as small polarons."}}, "run_times": {"this_property": ["r²SCAN+rVV10 single point with band energies, 6 runs (64 atoms, 18 k-points): from 8 s (bands at 1 k-point) to 65 s (bands at 320 k-points) on 16 vCPUs (AMD EPYC), summing to 3.6 min.", "BoltzTraP2, band interpolation and Boltzmann transport (64 atoms, 10 bands, 236 irreducible k-points): 5 s on 4 vCPUs (AMD EPYC).", "Together these used 58 vCPU-minutes."]}}